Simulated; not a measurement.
{"formula": "Sr9In3O2", "space_group": "P-3m1", "property": "Bader charges", "method": {"name": "r²SCAN, with Bader's analysis of the density", "program": "our DFT code", "known_error": "In our tests on over 100 crystals, our DFT code's and VASP's mean charges of an element differed by 0.01 e in the median, and by about 0.3 e at most, in perchlorates, where our DFT code's match a calculation with all the electrons."}, "notes": ["Sites are numbered by element in the order of the structure's list, and are given only where an element's atoms differ by 0.05 e or more.", "A Bader charge is not an oxidation state: in a salt it's usually smaller, and in an alloy it also counts how the atoms share the space.", "Our own script averages the atoms' charges, and gives any maximum of the density on a bond between two like atoms of a non-metal or metalloid to those atoms.", "Electrons between the atoms, as in an electride, count as an atom's unless the density has a maximum there.", "The remaining notes are on the crystal's structure and ground state.", "r²SCAN can give a metal moments that are too large, or that the real one lacks, and can choose the wrong order."], "values": {"mean_charges_e": {"Sr": 1.23, "In": -2.48, "O": -1.56}, "charges_of_unlike_sites_e": {"Sr1": 1.29, "Sr2": 1.2, "In1": -2.52, "In2": -2.46}, "mean_basin_volumes_Å3": {"Sr": 23.2, "In": 63.3, "O": 17.2}, "electrons_outside_the_atoms_per_formula_unit": 0.51}, "structure": {"cell": {"a": 7.467, "c": 9.16}, "sites": [["Sr", "3e", 0.5, 0, 0], ["Sr", "6i", 0.1735, 0.8265, 0.3228], ["In", "1a", 0, 0, 0], ["In", "2d", "1/3", "2/3", 0.6641], ["O", "2d", "1/3", "2/3", 0.1649]], "relaxed_in": "r²SCAN", "starting_structure": "a calculated one from the Alexandria database"}, "ground_state": {"method": "r²SCAN", "program": "our DFT code", "energy_above_hull_meV_per_atom": 29, "magnetic_order": "antiferromagnetic"}, "notes_on_the_results": {"notes": ["The density has maxima away from the nuclei, whose 0.51 electrons per formula unit belong to no atom.", "The basins leave out 2% of the cell, where the density is under 0.001 electrons per bohr³ or belongs to no atom."]}, "run_times": {"this_property": ["Our DFT code, r²SCAN single point with Bader charges (28 atoms, 144 k-points, spin-polarised): 3.4 min on 16 vCPUs (AMD EPYC)."]}}